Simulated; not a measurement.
{"formula": "V12WAl3", "space_group": "Pmmm", "property": "magnetic ground state among collinear orders", "method": {"name": "r²SCAN", "program": "dft", "known_error": "On metals of V to Ni other than oxides and halides in our tests, it told rightly whether a magnet has a net moment or is an antiferromagnet in 82 of 96, made strong magnets' net moments 14% too large on average, and gave moments to 13 of 22 that have no magnetic order. Its competing phases and elements may have used any of our builds. Put on one zero, their energies agreed within 0.13 meV per atom in nine of ten, but about one magnetic run in fifty ended in another state."}, "notes": ["The moments are spins alone, and a site's is that within a sphere whose radius is about 0.4 of its atom's shortest bond.", "A label such as V3 counts that element's sites, in the structure's order.", "The values with spin–orbit coupling rest on a further run, with no atom moved and the spins started along c. All the others leave it out.", "Plain r²SCAN's moments in the antiferromagnetic metals that we tested were about right where the measured ones are large, but 1 to 2 μB too high where those are about 2 μB or less. Plain r²SCAN also gives moments, small or large, to many metals that have no magnetic order."], "caution": "Some of these results are doubtful; see the notes after them.", "structure": {"cell": {"a": 4.777, "b": 4.844, "c": 9.524}, "sites": [["V", "2i", 0.253, 0, 0], ["V", "2j", 0.2634, 0, 0.5], ["V", "2r", 0, 0.5, 0.1269], ["V", "2r", 0, 0.5, 0.3761], ["V", "4v", 0.5, 0.2524, 0.2501], ["W", "1f", 0.5, 0.5, 0], ["Al", "1h", 0.5, 0.5, 0.5], ["Al", "2q", 0, 0, 0.251]], "relaxed_in": "r²SCAN", "starting_structure": "a calculated one from the Alexandria database"}, "values": {"magnetic_order": "antiferromagnetic", "kind_of_order_is_decided_in_this_method": false, "net_moment_μB_per_formula_unit": 0.0, "site_moments_μB": {"V3": [0.27, -0.27], "V4": [0.44, -0.44]}, "with_spin_orbit": {"sizes_of_spin_moments_μB": {"V": {"from": 0.0, "to": 0.45}}}, "without_it_on_the_same_k_points": {"sizes_of_spin_moments_μB": {"V": {"from": 0.0, "to": 0.45}}}, "list_of_orders": [{"order": "the ground state's order (spins opposed in all of the V4–V4 pairs at 2.35 Å)", "energy_meV_per_magnetic_atom": -1.3}, {"order": "no moments", "energy_meV_per_magnetic_atom": 0}]}, "ground_state": {"method": "r²SCAN", "program": "dft", "energy_above_hull_meV_per_atom": 84}, "notes_on_the_results": {"notes": ["By their coarse meshes of k-points, the list's energies can be several meV off.", "The magnetic order is undecided, since the lowest states are too close to rank with confidence. The values are for one of them. Spins are opposed in all of the V4–V4 pairs at 2.36 Å and in all of the V3–V4 pairs at 2.37 Å. Only some starts reach its moments, and DFT often gives such a metal moments that the real one lacks, so this one's may not be real.", "This is the lowest state found from 11 collinear starts. The list's distances and energies, per magnetic atom, are from rougher runs with fewer k-points, on the structure relaxed from parallel spins. With the two compared states relaxed and with the full k-points, this state lies 1.2 meV per magnetic atom below the state without moments. The atoms that count as magnetic here are 1/3 of the V."]}}